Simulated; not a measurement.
{"material": "amorphous Fe₅₂Co₃₀Hf₁₈", "nominal_atomic_percent": {"Co": 30.0, "Fe": 52.0, "Hf": 18.0}, "how_its_cells_were_made": "The learned potential PET-OMat-S 1.0 cooled 4 melts of about 100 atoms (starting temperature 1800 to 2000 K) at 14 to 16 K/ps, with its pressure corrected to DFT's, to 45% of their starting temperature, and then to 300 K in a few ps. VASP, in r²SCAN at one k-point, with collinear spin from a ferromagnetic start, then relaxed each glass's atoms and volume at 0 K. So fast a quench leaves more disorder than a real glass has, and the composition may really crystallise or unmix.", "cell": "Number 3 of 4. One cell's values scatter about the glass's.", "atoms_in_the_cell": {"Co": 30, "Fe": 52, "Hf": 18}, "structure": {"method": "A learned potential's quench, relaxed in r²SCAN by VASP.", "cubic_cell_side_angstrom": 10.979, "positions_angstrom": {"Co": [[9.97, 7.26, 6.44], [2.0, 5.25, 8.36], [1.96, 6.78, 10.08], [7.23, 2.37, 5.36], [3.13, 2.27, 5.51], [7.04, 0.1, 3.83], [5.54, 6.97, 6.84], [10.03, 3.94, 10.85], [9.55, 2.93, 8.59], [5.2, 3.01, 6.37], [2.62, 9.07, 9.89], [4.18, 6.08, 8.7], [6.39, 7.0, 1.14], [7.95, 4.6, 9.15], [9.22, 7.74, 9.0], [1.18, 6.23, 6.33], [1.52, 10.04, 8.0], [0.66, 7.02, 4.09], [1.63, 4.67, 4.36], [1.44, 2.52, 3.87], [7.94, 6.08, 7.46], [10.01, 1.49, 10.44], [8.19, 5.64, 0.23], [8.09, 10.85, 0.12], [10.9, 8.48, 2.1], [1.17, 4.9, 0.22], [6.12, 9.24, 10.97], [8.7, 8.46, 0.34], [4.24, 7.34, 10.54], [3.07, 1.76, 0.41]], "Fe": [[8.87, 9.8, 2.52], [3.02, 6.3, 3.57], [6.72, 8.96, 2.36], [10.28, 8.98, 4.44], [10.44, 10.61, 0.85], [10.21, 5.34, 4.89], [1.82, 7.03, 1.5], [7.6, 9.58, 9.09], [9.28, 1.62, 6.56], [1.15, 8.63, 6.09], [7.75, 8.96, 4.68], [4.77, 9.95, 3.75], [2.23, 1.3, 7.41], [10.95, 1.0, 8.16], [0.23, 5.15, 2.47], [7.06, 2.46, 7.87], [4.31, 5.7, 1.6], [3.69, 7.94, 5.41], [1.87, 10.17, 1.25], [5.17, 1.05, 4.77], [2.59, 3.99, 2.0], [8.86, 1.23, 1.96], [3.31, 10.4, 5.99], [3.43, 4.52, 10.5], [6.17, 0.51, 9.49], [6.66, 4.8, 1.98], [4.94, 0.91, 7.29], [4.89, 2.52, 9.83], [7.19, 0.05, 6.64], [2.81, 7.65, 7.61], [4.88, 3.09, 1.2], [6.4, 4.89, 5.94], [7.4, 8.35, 7.06], [7.77, 4.56, 4.09], [10.04, 10.03, 9.59], [5.79, 4.93, 10.7], [10.33, 6.53, 0.29], [4.04, 10.51, 0.03], [9.12, 0.2, 4.62], [3.46, 0.64, 9.13], [1.27, 0.29, 10.24], [7.07, 2.5, 2.92], [8.52, 0.77, 8.77], [8.79, 4.06, 6.51], [8.07, 6.62, 5.28], [3.55, 3.25, 7.99], [0.1, 0.09, 3.05], [5.77, 4.52, 8.28], [9.02, 4.09, 1.97], [0.51, 7.9, 8.4], [0.5, 8.6, 10.81], [5.6, 9.44, 5.76]], "Hf": [[8.8, 6.91, 2.71], [4.83, 9.3, 8.36], [10.43, 5.44, 8.65], [6.7, 7.08, 9.49], [3.11, 1.0, 2.9], [0.54, 2.23, 1.44], [3.61, 5.25, 6.14], [0.76, 0.48, 5.46], [4.15, 8.52, 1.76], [9.65, 9.79, 7.01], [7.55, 2.7, 10.87], [4.8, 3.76, 3.75], [0.74, 3.46, 6.58], [9.86, 2.72, 4.12], [5.96, 0.51, 1.53], [2.01, 9.16, 3.71], [1.37, 2.89, 9.53], [5.74, 6.83, 3.95]]}}, "density": {"method": "The volume that VASP's r²SCAN gave after the learned potential's quench.", "known_error": "Against 31 measured amorphous metals it was 3% high on average, and its root-mean-square error in a change was 9%.", "g_per_cm3": 9.89}}